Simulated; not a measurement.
{"subject": "A step of wet etching: the Si–O bond of Si(OSiH₃)₂(OH)–OH, attacked in water by HF with HCl, with 3 further water molecules", "context": "The cluster is a free molecule that stands for one site of SiO₂, with no lattice to hold it. The etchant is met in HF–HCl cleans. Clusters and etchants are crossed systematically, so this needn't be a workable etch, and one step's rate isn't a film's etch rate.", "cluster_smiles": "O[Si:1](O[SiH3])(O[SiH3])[OH:2]", "etchant_smiles": "[FH:3].Cl", "numbered_atoms": "1 is the centre, 2 leaves it, and 3 or an atom like it attacks. Protons on N, O, S and halogens are free to move, so the names are of the starting forms.", "total_charge": 0, "method": {"search": "A learned potential (OrbMol-v2), with a correction for the solvent that we fitted to DFT, searched at random for the complexes, intermediates and saddles, with protons passing directly or by way of the other molecules. It kept only paths on which the named etchant breaks the named bond, though a water may bind the centre too, and which leave the cluster's other bonds whole. So an attack by another of the molecules, on another bond or on a capping group may be faster. Most of that search ran on a quicker network that we taught to copy the potential, which then refined the lowest. All structures are closed shells, so no path by way of radicals, or of the solid's own electrons and holes, was searched.", "structures_and_vibrations": "B3LYP-D4 in PySCF, in a C-PCM continuum of water with SMD's radii (but at least 2 Å for metals), then converged the lowest candidates, followed each saddle downhill to both its ends by relaxations in short steps, and gave the vibrations, by differences of its forces. Its basis is def2-SVP on H to F, and def2-TZVP on heavier atoms without the main groups' f functions, with diffuse functions on N, chalcogens and halogens. Every structure, vibration and energy here is from DFT or beyond. ", "energies": "Final energies are single points by PySCF, in the def2-TZVPD basis with density fitting, in SMD's continuum of water at 25 °C, with SMD18's radii for Br and I and at least 2 Å for each metal. Elements past Kr have def2's scalar-relativistic core potentials, and there is no other relativity, no spin–orbit coupling and no counterpoise correction. The second continuum is C-PCM, with 1.2 times the van der Waals radii (1.32 Å for H, and at least 2.4 Å for metals) and no surface tensions. The values in a vacuum are on the same structures. There most ions with two or more negative charges don't bind their last electrons, which only the basis holds in. CCSD(T) is a composite estimate of its basis limit in a vacuum, with ωB97M-V's solvation energy added: Hartree–Fock in quadruple zeta, MP2's correlation extrapolated from triple and quadruple zeta (both by PySCF), and Psi4's DLPNO-CCSD(T) less its local MP2 in triple zeta, with its normal cut-offs, but for a tight one on pairs and looser ones on triples. The bases are jun-cc-pV(n+d)Z for H, B to F and Al to Cl, cc-pwCVnZ for the d block, and aug-cc-pwCVnZ less its highest diffuse shell for the heavier p block, with core potentials from Cu on. The d block's outer cores and the heavier p block's d shells are correlated, and other cores are frozen. On 14 small reactions of ours, the local approximation was 0.014 eV (0.6% of their mean size) from canonical CCSD(T) on average, and at most 0.04 eV (3%), and bound every complex a little too weakly.", "charges_and_bond_orders": "Charges, Wiberg's bond orders (both in intrinsic atomic orbitals) and frontier levels are ωB97M-V's in SMD. Atoms are numbered by their lines in that point's own structure, and angles are in degrees.", "free_energies": "A free energy adds to each method's energy the zero-point and thermal terms of a rigid rotor and harmonic oscillator, with Grimme's free-rotor entropy for soft modes, at 1 mol/L. Each state is the lowest arrangement that was found for it, with no symmetry number or entropy of conformers, so values are for one bond. Changes of conformer and of hydrogen bonds, the moves of protons away from an intermediate's centre or within the reactants' and products' complexes, and a metal's uptake of water are all taken to be fast.", "barriers_and_rates": "The barrier is the largest rise in free energy along the path, from the separate reactants, their complex, or any intermediate that is reached before that rise's top. B3LYP-D4, with estimated thermal terms, judges which minima off the path are so reached. But where such a minimum seemed deep enough to raise the barrier, and its way in lay within about 30 kJ/mol of that top, ωB97M-V at 25 °C settles it for all methods. Every method's barrier is along the path that is lowest by ωB97M-V, which needn't be its own lowest. Rates are Eyring's, with no tunnelling or recrossing. The continuum is that of pure water at 25 °C at every temperature, which is a rough stand-in for a hot or concentrated bath, and its own entropy is counted in the energy. Bringing molecules together costs a gas's entropy here, so a barrier from the separate reactants probably grows too fast with temperature, by roughly 15 kJ/mol in 100 K, and these rates give no reliable activation energy."}, "known_errors": "These calculations missed their check against measurements, in every method. On 31 measured rates of molecules in water, ωB97M-V's barriers are 13 kJ/mol (17%) off on average, which is over a hundredfold in rate. It orders 49 of 53 clearly different pairs of molecules' rates rightly, but its differences are about as far off as the measured ones are large. Against 19 etch rates of Si, Ge and their compounds, each taken as one site's barrier, it's 27 kJ/mol (30%) off, and orders only 16 of 21 clear pairs rightly, so it doesn't predict selectivities. Its 22 activation energies are 30 kJ/mol (51%) too low on average. No molecule tested an oxidation, fluoride's attack on Si, or any bond of Si or Ge but Si–O, and nothing tested HfO₂, ZrO₂, a low-k film or any III–V compound but AlN. For Si–O bonds, ωB97M-V's barriers are 13 kJ/mol (19%) too high on average for four methylsiloxanes with H₃O⁺ and OH⁻, but 30 (30%) too low against six etch rates of silica. In our own tests, three new searches in place of the one, with an earlier and less thorough way of following them up, moved 102 barriers by 4 kJ/mol (6%) on average, 13 of them by over 10, and by at most 26. Converging and vibrating the structures again in a triple-zeta basis on every atom moved 21 smaller cases' barriers by 1.2 kJ/mol (1.4%) on average, and by at most 4. The forces leave out the grid's response. Adding it, on a finer grid, moved 34 structures' free energies by 0.3 kJ/mol on average (0.4% of a typical barrier), and by at most 3.", "separate_reactants": {"about": "The zero of every level is the cluster alone at 1 mol/L, and the etchant together with its waters at 1 mol/L, each in the continuum. That leaves out the coming together of Cl⁻, H₃O⁺ and HF from a dilute bath, whose free energy is +45 kJ/mol by ωB97M-V at 1 mol/L, from three waters round each.", "cluster": {"centre": "Si2", "centre's_charge": 1.96, "centre's_neighbours": [{"atoms": "Si2–O3", "group": "OH, which leaves", "length_ang": 1.636, "bond_order": 0.75, "charge": -0.91, "hydrogen_bonds_accepted": 0}, {"atoms": "Si2–O1", "group": "OH", "length_ang": 1.633, "bond_order": 0.76, "charge": -0.91, "hydrogen_bonds_accepted": 0, "angle_from_the_leaving_atom": 113}, {"atoms": "Si2–O4", "group": "O(Si)", "length_ang": 1.619, "bond_order": 0.72, "charge": -1.02, "hydrogen_bonds_accepted": 0, "angle_from_the_leaving_atom": 106}, {"atoms": "Si2–O6", "group": "O(Si)", "length_ang": 1.619, "bond_order": 0.73, "charge": -1.02, "hydrogen_bonds_accepted": 0, "angle_from_the_leaving_atom": 112}], "highest_filled_eV": -11.099, "lowest_empty_eV": 0.637, "imaginary_modes_counted_as_real_per_cm": ["16i"]}, "etchant_with_its_waters": {"molecules": "Cl⁻ + HF + H₃O⁺ + 2 H₂O", "highest_filled_eV": -9.801, "imaginary_modes_counted_as_real_per_cm": ["38i"]}}, "mechanism": "associative: the centre takes a new group, and the bond breaks afterwards", "lowest_path_found": [{"point": "the reactants' complex", "molecules": "Si₃H₈O₄ + F⁻ + Cl⁻ + 2 H₃O⁺ + H₂O", "free_energy_at_25_C_kJ_per_mol": {"ωB97M-V": 21.0, "PBE0-D3(BJ)": 15.8, "r²SCAN-D4": 15.2, "LC-ωPBE-D3(BJ)": 21.9, "ωB97M-V in C-PCM": 20.3}, "energy_without_thermal_terms_by_ωB97M-V_kJ_per_mol": -46.8, "centre": "Si2", "centre's_charge": 1.96, "centre's_neighbours": [{"atoms": "Si2–O7", "group": "OH, which leaves", "length_ang": 1.635, "bond_order": 0.73, "charge": -0.88, "hydrogen_bonds_accepted": 1}, {"atoms": "Si2–O1", "group": "OH", "length_ang": 1.644, "bond_order": 0.71, "charge": -0.87, "hydrogen_bonds_accepted": 1, "angle_from_the_leaving_atom": 106}, {"atoms": "Si2–O3", "group": "O(Si)", "length_ang": 1.612, "bond_order": 0.74, "charge": -1.02, "hydrogen_bonds_accepted": 0, "angle_from_the_leaving_atom": 107}, {"atoms": "Si2–O5", "group": "O(Si)", "length_ang": 1.611, "bond_order": 0.75, "charge": -1.01, "hydrogen_bonds_accepted": 0, "angle_from_the_leaving_atom": 113}]}, {"point": "saddle 1", "what": "Between the two ends of its descents, Si2–F8 forms, H21 moves from F8 to O10, H24 moves from O10 to O12 and H26 moves from O11 to O7.", "unstable_mode_per_cm": "250i", "that_mode_mostly_changes": ["Si2–F8", "F8–H21", "O10–H21", "O11–H26"], "free_energy_at_25_C_kJ_per_mol": {"ωB97M-V": 57.4, "PBE0-D3(BJ)": 63.9, "r²SCAN-D4": 56.1, "LC-ωPBE-D3(BJ)": 63.1, "ωB97M-V in C-PCM": 61.1}, "energy_without_thermal_terms_by_ωB97M-V_kJ_per_mol": -11.2, "centre": "Si2", "centre's_charge": 1.93, "centre's_neighbours": [{"atoms": "Si2–O7", "group": "OH₂, which leaves", "length_ang": 1.77, "bond_order": 0.5, "charge": -0.72, "hydrogen_bonds_accepted": 0}, {"atoms": "Si2–O1", "group": "OH", "length_ang": 1.62, "bond_order": 0.79, "charge": -0.91, "hydrogen_bonds_accepted": 0, "angle_from_the_leaving_atom": 102}, {"atoms": "Si2–O3", "group": "O(Si)", "length_ang": 1.61, "bond_order": 0.76, "charge": -1.01, "hydrogen_bonds_accepted": 0, "angle_from_the_leaving_atom": 97}, {"atoms": "Si2–O5", "group": "O(Si)", "length_ang": 1.613, "bond_order": 0.75, "charge": -1.01, "hydrogen_bonds_accepted": 0, "angle_from_the_leaving_atom": 94}, {"atoms": "Si2–F8", "group": "F", "length_ang": 2.293, "bond_order": 0.17, "charge": -0.58, "hydrogen_bonds_accepted": 1, "angle_from_the_leaving_atom": 174}], "other_changing_bonds": [{"atoms": "O7–H26", "length_ang": 1.091, "bond_order": 0.54}, {"atoms": "F8–H21", "length_ang": 1.189, "bond_order": 0.36}, {"atoms": "O10–H21", "length_ang": 1.159, "bond_order": 0.47}, {"atoms": "O10–H24", "length_ang": 1.022, "bond_order": 0.66}, {"atoms": "O11–H26", "length_ang": 1.369, "bond_order": 0.28}, {"atoms": "O12–H24", "length_ang": 1.563, "bond_order": 0.17}]}, {"point": "intermediate 1", "what": "an adduct", "molecules": "Si₃H₉O₄F + Cl⁻ + H₃O⁺ + 2 H₂O", "free_energy_at_25_C_kJ_per_mol": {"ωB97M-V": 18.9, "PBE0-D3(BJ)": 26.8, "r²SCAN-D4": 21.4, "LC-ωPBE-D3(BJ)": 26.3, "ωB97M-V in C-PCM": 17.6}, "energy_without_thermal_terms_by_ωB97M-V_kJ_per_mol": -63.1, "note": "It's the same molecule as intermediate 3, but for its conformer and any protons away from the centre, with a like group named as the one that leaves. So no saddle need be crossed between them.", "centre": "Si2", "centre's_charge": 1.93, "centre's_neighbours": [{"atoms": "Si2–O7", "group": "OH₂, which leaves", "length_ang": 1.877, "bond_order": 0.41, "charge": -0.7, "hydrogen_bonds_accepted": 0}, {"atoms": "Si2–O1", "group": "OH", "length_ang": 1.681, "bond_order": 0.67, "charge": -0.85, "hydrogen_bonds_accepted": 1, "angle_from_the_leaving_atom": 88}, {"atoms": "Si2–O3", "group": "O(Si)", "length_ang": 1.645, "bond_order": 0.7, "charge": -1.02, "hydrogen_bonds_accepted": 0, "angle_from_the_leaving_atom": 87}, {"atoms": "Si2–O5", "group": "O(Si)", "length_ang": 1.646, "bond_order": 0.7, "charge": -1.02, "hydrogen_bonds_accepted": 0, "angle_from_the_leaving_atom": 86}, {"atoms": "Si2–F8", "group": "F", "length_ang": 1.709, "bond_order": 0.5, "charge": -0.62, "hydrogen_bonds_accepted": 0, "angle_from_the_leaving_atom": 179}]}, {"point": "saddle 2", "what": "Between the two ends of its descents, Si2–O7 breaks.", "unstable_mode_per_cm": "134i", "that_mode_mostly_changes": ["Si2–O7"], "free_energy_at_25_C_kJ_per_mol": {"ωB97M-V": 28.4, "PBE0-D3(BJ)": 38.3, "r²SCAN-D4": 35.7, "LC-ωPBE-D3(BJ)": 38.7, "ωB97M-V in C-PCM": 24.7}, "energy_without_thermal_terms_by_ωB97M-V_kJ_per_mol": -49.5, "centre": "Si2", "centre's_charge": 1.97, "centre's_neighbours": [{"atoms": "Si2–O7", "group": "OH₂, which leaves", "length_ang": 2.299, "bond_order": 0.2, "charge": -0.74, "hydrogen_bonds_accepted": 0}, {"atoms": "Si2–O1", "group": "OH", "length_ang": 1.656, "bond_order": 0.7, "charge": -0.85, "hydrogen_bonds_accepted": 1, "angle_from_the_leaving_atom": 81}, {"atoms": "Si2–O3", "group": "O(Si)", "length_ang": 1.619, "bond_order": 0.74, "charge": -1.01, "hydrogen_bonds_accepted": 0, "angle_from_the_leaving_atom": 82}, {"atoms": "Si2–O5", "group": "O(Si)", "length_ang": 1.617, "bond_order": 0.73, "charge": -1.01, "hydrogen_bonds_accepted": 0, "angle_from_the_leaving_atom": 81}, {"atoms": "Si2–F8", "group": "F", "length_ang": 1.647, "bond_order": 0.57, "charge": -0.61, "hydrogen_bonds_accepted": 0, "angle_from_the_leaving_atom": 178}]}, {"point": "the products' complex", "molecules": "Si₃H₇O₃F + Cl⁻ + H₃O⁺ + 3 H₂O", "free_energy_at_25_C_kJ_per_mol": {"ωB97M-V": -3.8, "PBE0-D3(BJ)": -5.9, "r²SCAN-D4": -4.3, "LC-ωPBE-D3(BJ)": 0.2, "ωB97M-V in C-PCM": -0.1}, "energy_without_thermal_terms_by_ωB97M-V_kJ_per_mol": -77.4, "centre": "Si2", "centre's_charge": 2.01, "centre's_neighbours": [{"atoms": "Si2–O7", "group": "OH₂, which leaves", "length_ang": 3.673, "bond_order": 0, "charge": -0.75, "hydrogen_bonds_accepted": 1}, {"atoms": "Si2–O1", "group": "OH", "length_ang": 1.623, "bond_order": 0.76, "charge": -0.9, "hydrogen_bonds_accepted": 1}, {"atoms": "Si2–O3", "group": "O(Si)", "length_ang": 1.606, "bond_order": 0.75, "charge": -1.02, "hydrogen_bonds_accepted": 0}, {"atoms": "Si2–O5", "group": "O(Si)", "length_ang": 1.605, "bond_order": 0.76, "charge": -1.02, "hydrogen_bonds_accepted": 0}, {"atoms": "Si2–F8", "group": "F", "length_ang": 1.605, "bond_order": 0.63, "charge": -0.58, "hydrogen_bonds_accepted": 0}]}], "barrier": {"at_25_C_kJ_per_mol": {"ωB97M-V": 57.4, "PBE0-D3(BJ)": 63.9, "r²SCAN-D4": 56.1, "LC-ωPBE-D3(BJ)": 63.1, "ωB97M-V in C-PCM": 61.1}, "range_over_the_methods_kJ_per_mol": 7.8, "that_range_as_percent_of_ωB97M-V's_barrier": 14, "by_ωB97M-V_it_runs": "from the separate reactants to saddle 1", "its_parts_by_ωB97M-V_kJ_per_mol": {"energy_in_a_vacuum": -48.1, "the_continuum": 36.9, "zero_point_energy": 9.5, "thermal_enthalpy": -1.6, "minus_T_times_entropy": 60.7}, "the_same_rise_by_the_structures'_B3LYP-D4_kJ_per_mol": 66.2}, "rates": [{"celsius": 25, "barrier_by_ωB97M-V_kJ_per_mol": 57.4, "log10_of_the_rate_per_second_with_1_mol_per_L_of_etchant_with_its_parts_together": {"ωB97M-V": 2.7, "PBE0-D3(BJ)": 1.6, "r²SCAN-D4": 3.0, "LC-ωPBE-D3(BJ)": 1.7, "ωB97M-V in C-PCM": 2.1}}, {"celsius": 80, "barrier_by_ωB97M-V_kJ_per_mol": 68.3, "log10_of_the_rate_per_second_with_1_mol_per_L_of_etchant_with_its_parts_together": {"ωB97M-V": 2.8, "PBE0-D3(BJ)": 1.8, "r²SCAN-D4": 2.9, "LC-ωPBE-D3(BJ)": 1.9, "ωB97M-V in C-PCM": 2.2}}], "another_path": {"mechanism": "associative: the centre takes a new group, and the bond breaks afterwards", "points": ["the reactants' complex", {"point": "saddle 3", "what": "Between the two ends of its descents, Si2–F8 forms and H24 moves from F8 to O10.", "unstable_mode_per_cm": "236i", "that_mode_mostly_changes": ["F8–H24", "Si2–F8", "O10–H24"], "free_energy_at_25_C_kJ_per_mol": {"ωB97M-V": 61.3, "PBE0-D3(BJ)": 66.8, "r²SCAN-D4": 58.0, "LC-ωPBE-D3(BJ)": 68.2, "ωB97M-V in C-PCM": 63.7}, "energy_without_thermal_terms_by_ωB97M-V_kJ_per_mol": -15.5, "centre": "Si2", "centre's_charge": 1.92, "centre's_neighbours": [{"atoms": "Si2–O7", "group": "OH, which leaves", "length_ang": 1.658, "bond_order": 0.71, "charge": -0.87, "hydrogen_bonds_accepted": 1}, {"atoms": "Si2–O1", "group": "OH", "length_ang": 1.67, "bond_order": 0.68, "charge": -0.85, "hydrogen_bonds_accepted": 1, "angle_from_the_leaving_atom": 115}, {"atoms": "Si2–O3", "group": "O(Si)", "length_ang": 1.667, "bond_order": 0.66, "charge": -1.03, "hydrogen_bonds_accepted": 0, "angle_from_the_leaving_atom": 101}, {"atoms": "Si2–O5", "group": "O(Si)", "length_ang": 1.63, "bond_order": 0.72, "charge": -1.01, "hydrogen_bonds_accepted": 0, "angle_from_the_leaving_atom": 118}, {"atoms": "Si2–F8", "group": "F", "length_ang": 2.168, "bond_order": 0.21, "charge": -0.57, "hydrogen_bonds_accepted": 1, "angle_from_the_leaving_atom": 78}], "other_changing_bonds": [{"atoms": "F8–H24", "length_ang": 1.187, "bond_order": 0.36}, {"atoms": "O10–H24", "length_ang": 1.162, "bond_order": 0.46}]}, {"point": "intermediate 2", "what": "an adduct", "molecules": "Si₃H₈O₄F⁻ + Cl⁻ + 2 H₃O⁺ + H₂O", "free_energy_at_25_C_kJ_per_mol": {"ωB97M-V": 45.7, "PBE0-D3(BJ)": 47.9, "r²SCAN-D4": 41.1, "LC-ωPBE-D3(BJ)": 48.9, "ωB97M-V in C-PCM": 48.9}, "energy_without_thermal_terms_by_ωB97M-V_kJ_per_mol": -38.8, "centre": "Si2", "centre's_charge": 1.92, "centre's_neighbours": [{"atoms": "Si2–O7", "group": "OH, which leaves", "length_ang": 1.679, "bond_order": 0.69, "charge": -0.87, "hydrogen_bonds_accepted": 1}, {"atoms": "Si2–O1", "group": "OH", "length_ang": 1.704, "bond_order": 0.62, "charge": -0.81, "hydrogen_bonds_accepted": 1, "angle_from_the_leaving_atom": 120}, {"atoms": "Si2–O3", "group": "O(Si)", "length_ang": 1.662, "bond_order": 0.67, "charge": -1.01, "hydrogen_bonds_accepted": 0, "angle_from_the_leaving_atom": 120}, {"atoms": "Si2–O5", "group": "O(Si)", "length_ang": 1.759, "bond_order": 0.52, "charge": -0.99, "hydrogen_bonds_accepted": 1, "angle_from_the_leaving_atom": 91}, {"atoms": "Si2–F8", "group": "F", "length_ang": 1.732, "bond_order": 0.49, "charge": -0.64, "hydrogen_bonds_accepted": 0, "angle_from_the_leaving_atom": 90}]}, {"point": "saddle 4", "what": "Between the two ends of its descents, H13 moves from O12 to O1.", "unstable_mode_per_cm": "334i", "that_mode_mostly_changes": ["O12–H13", "O1–H13"], "free_energy_at_25_C_kJ_per_mol": {"ωB97M-V": 42.7, "PBE0-D3(BJ)": 46.2, "r²SCAN-D4": 39.4, "LC-ωPBE-D3(BJ)": 44.0, "ωB97M-V in C-PCM": 47.5}, "energy_without_thermal_terms_by_ωB97M-V_kJ_per_mol": -31.8, "note": "By ωB97M-V, with the thermal terms, it lies under a neighbouring minimum, and so is no barrier from that side.", "centre": "Si2", "centre's_charge": 1.92, "centre's_neighbours": [{"atoms": "Si2–O7", "group": "OH, which leaves", "length_ang": 1.662, "bond_order": 0.74, "charge": -0.91, "hydrogen_bonds_accepted": 0}, {"atoms": "Si2–O1", "group": "OH₂", "length_ang": 1.741, "bond_order": 0.55, "charge": -0.74, "hydrogen_bonds_accepted": 0, "angle_from_the_leaving_atom": 119}, {"atoms": "Si2–O3", "group": "O(Si)", "length_ang": 1.657, "bond_order": 0.68, "charge": -1.01, "hydrogen_bonds_accepted": 0, "angle_from_the_leaving_atom": 122}, {"atoms": "Si2–O5", "group": "O(Si)", "length_ang": 1.75, "bond_order": 0.53, "charge": -0.99, "hydrogen_bonds_accepted": 1, "angle_from_the_leaving_atom": 91}, {"atoms": "Si2–F8", "group": "F", "length_ang": 1.722, "bond_order": 0.5, "charge": -0.64, "hydrogen_bonds_accepted": 0, "angle_from_the_leaving_atom": 92}], "other_changing_bonds": [{"atoms": "O1–H13", "length_ang": 1.172, "bond_order": 0.44}, {"atoms": "O12–H13", "length_ang": 1.241, "bond_order": 0.39}], "other_imaginary_modes_counted_as_real_per_cm": ["23i"]}, {"point": "intermediate 3", "what": "an adduct", "molecules": "Si₃H₉O₄F + Cl⁻ + H₃O⁺ + 2 H₂O", "free_energy_at_25_C_kJ_per_mol": {"ωB97M-V": 17.2, "PBE0-D3(BJ)": 25.2, "r²SCAN-D4": 19.8, "LC-ωPBE-D3(BJ)": 24.7, "ωB97M-V in C-PCM": 15.7}, "energy_without_thermal_terms_by_ωB97M-V_kJ_per_mol": -63.2, "note": "It's the same molecule as intermediate 1, but for its conformer and any protons away from the centre, with a like group named as the one that leaves. So no saddle need be crossed between them.", "centre": "Si2", "centre's_charge": 1.93, "centre's_neighbours": [{"atoms": "Si2–O7", "group": "OH, which leaves", "length_ang": 1.681, "bond_order": 0.67, "charge": -0.85, "hydrogen_bonds_accepted": 1}, {"atoms": "Si2–O1", "group": "OH₂", "length_ang": 1.878, "bond_order": 0.41, "charge": -0.7, "hydrogen_bonds_accepted": 0, "angle_from_the_leaving_atom": 88}, {"atoms": "Si2–O3", "group": "O(Si)", "length_ang": 1.645, "bond_order": 0.7, "charge": -1.02, "hydrogen_bonds_accepted": 0, "angle_from_the_leaving_atom": 119}, {"atoms": "Si2–O5", "group": "O(Si)", "length_ang": 1.646, "bond_order": 0.7, "charge": -1.02, "hydrogen_bonds_accepted": 0, "angle_from_the_leaving_atom": 119}, {"atoms": "Si2–F8", "group": "F", "length_ang": 1.708, "bond_order": 0.5, "charge": -0.62, "hydrogen_bonds_accepted": 0, "angle_from_the_leaving_atom": 92}]}, "intermediate 1", "saddle 2", "the products' complex"], "barrier_at_25_C_kJ_per_mol": {"ωB97M-V": 61.3, "PBE0-D3(BJ)": 66.8, "r²SCAN-D4": 58.0, "LC-ωPBE-D3(BJ)": 68.2, "ωB97M-V in C-PCM": 63.7}}, "net_reaction": {"about": "That bond's reaction with the neutral reagent, between separate molecules in the continuum with no explicit water, each at 1 mol/L but for water, which is pure. Against eight measured equilibria, ωB97M-V's net reactions are 28 kJ/mol (109%) too favourable for the four in which HF replaces a borate's OH, and 6 (47%) off on average for the rest. Against the NBS tables (Wagman et al., J. Phys. Chem. Ref. Data 11, Suppl. 2, 1982), ωB97M-V in SMD hydrates a lone HF 14 kJ/mol (43%) too weakly, and a water 4 kJ/mol (16%) too strongly, which by itself makes the side with HF too high.", "smiles": "F + O[Si](O)(O[SiH3])O[SiH3] >> O + O[Si](F)(O[SiH3])O[SiH3]", "free_energy_at_25_C_kJ_per_mol": {"ωB97M-V": -30.9, "PBE0-D3(BJ)": -29.8, "r²SCAN-D4": -32.9, "LC-ωPBE-D3(BJ)": -29.9, "CCSD(T)": -32.2, "ωB97M-V in C-PCM": -28.4}, "energy_without_thermal_terms_by_ωB97M-V_kJ_per_mol": -40.3}, "other_saddles_or_held_points": {"about": "These are the structures' own B3LYP-D4 energies, with no thermal terms, above the reactants' complex. None is on the paths above.", "list": [{"between": ["the reactants' complex", "intermediate 3"], "is_a_saddle": true, "energy_kJ_per_mol": 63.6, "changing_bonds_ang": ["O–H 1.39", "Si–F 2.08", "F–H 1.26", "O–H 1.11", "O–H 1.08"]}]}, "starts_in_the_search": 9327, "series": ["Si–OH, with OH or OSiH₃ on the centre, in which what changes is the number of OSiH₃ groups on the centre", "Si(OSiH₃)₂(OH)–OH with each etchant"], "structures_ang": {"the separate cluster": ["O -2.441 0.734 0.450", "Si -0.810 0.674 0.385", "O -0.113 2.071 0.872", "O -0.294 0.429 -1.129", "Si 0.935 0.482 -2.228", "O -0.396 -0.566 1.340", "Si 0.429 -1.984 1.510", "H -2.897 1.464 0.005", "H -0.295 2.407 1.763", "H 0.892 1.777 -2.947", "H 2.237 0.339 -1.533", "H 0.745 -0.633 -3.183", "H 1.373 -1.848 2.644", "H 1.174 -2.278 0.263", "H -0.540 -3.069 1.789"], "the reactants' complex": ["O 0.735 1.489 1.179", "Si -0.236 1.328 -0.139", "O 0.591 1.440 -1.519", "Si 1.862 1.022 -2.486", "O -1.387 2.455 -0.106", "Si -2.305 3.587 -0.885", "O -0.839 -0.189 -0.059", "F 2.360 -2.131 0.955", "Cl -1.671 -1.507 2.588", "O 1.309 -0.744 2.544", "O 0.491 -2.402 -0.647", "O -1.075 -3.920 0.669", "H 1.078 2.357 1.441", "H 2.109 2.142 -3.420", "H 1.514 -0.204 -3.241", "H 3.061 0.776 -1.650", "H -1.630 3.996 -2.139", "H -3.631 3.004 -1.190", "H -2.458 4.751 0.016", "H 0.005 -1.526 -0.563", "H 0.372 -1.071 2.658", "H -1.220 -0.536 0.792", "H 1.836 -1.430 1.784", "H 1.208 0.147 2.109", "H -0.139 -3.083 -0.187", "H 1.312 -2.314 -0.028", "H -1.375 -3.255 1.336", "H -1.877 -4.181 0.187"], "saddle 1": ["O 1.266 0.261 0.894", "Si -0.247 -0.306 1.007", "O -1.097 0.283 2.241", "Si -1.868 1.652 2.766", "O -0.979 -0.846 -0.325", "Si -1.932 -0.359 -1.587", "O 0.012 -1.923 1.681", "F -0.810 1.724 0.103", "Cl 3.155 -1.421 -0.879", "O 0.846 2.653 -1.278", "O 1.218 -3.532 0.270", "O 1.853 0.759 -2.720", "H 1.559 3.027 -0.733", "H -2.325 1.348 4.142", "H -3.041 1.953 1.919", "H -0.937 2.802 2.807", "H -1.171 0.490 -2.530", "H -3.131 0.353 -1.093", "H -2.348 -1.601 -2.280", "H 2.234 0.032 -2.171", "H 0.040 2.200 -0.579", "H 1.924 -0.264 0.372", "H 1.880 -2.963 -0.208", "H 1.260 1.902 -1.834", "H 0.646 -3.911 -0.419", "H 0.514 -2.672 1.068", "H 1.136 0.346 -3.227", "H 0.343 -1.984 2.594"], "intermediate 1": ["O 1.436 0.260 -0.113", "Si 0.419 -0.774 0.737", "O 0.109 -0.458 2.322", "Si 0.775 -0.878 3.771", "O -0.422 -1.920 -0.094", "Si -0.166 -3.482 -0.555", "O -0.995 0.391 0.330", "F 1.714 -1.831 1.090", "Cl -0.958 3.273 1.309", "O -1.790 0.461 -2.207", "O 1.073 2.707 -0.791", "O -0.178 2.549 -2.984", "H 2.365 -0.017 -0.134", "H 0.698 -2.343 3.983", "H -0.009 -0.189 4.822", "H 2.190 -0.441 3.849", "H -1.346 -3.896 -1.349", "H -0.033 -4.368 0.626", "H 1.052 -3.593 -1.395", "H -1.001 1.320 0.701", "H 0.410 3.019 -0.089", "H -1.304 0.426 -0.622", "H -1.581 -0.375 -2.656", "H -2.752 0.565 -2.298", "H 1.265 1.731 -0.552", "H 0.565 2.693 -1.702", "H -0.701 3.340 -3.191", "H -0.833 1.830 -2.806"], "saddle 2": ["O 2.089 0.522 0.078", "Si 1.483 -0.899 0.672", "O 1.144 -1.002 2.252", "Si -0.057 -0.836 3.374", "O 0.625 -1.803 -0.358", "Si -0.332 -3.118 -0.607", "O -0.463 0.324 0.659", "F 2.904 -1.732 0.679", "Cl -0.711 3.423 1.238", "O -1.956 0.212 -1.691", "O 1.110 2.685 -0.960", "O -0.264 1.943 -2.940", "H 3.052 0.523 -0.054", "H -1.277 -1.561 2.953", "H -0.363 0.592 3.610", "H 0.462 -1.437 4.625", "H -1.235 -2.818 -1.742", "H -1.127 -3.401 0.611", "H 0.512 -4.291 -0.937", "H -0.503 1.274 0.918", "H 0.474 3.031 -0.240", "H -0.977 0.259 -0.178", "H -2.055 -0.654 -2.119", "H -2.863 0.530 -1.553", "H 1.499 1.830 -0.579", "H 0.534 2.414 -1.790", "H -0.760 2.664 -3.359", "H -0.945 1.327 -2.566"], "the products' complex": ["O -1.607 -0.673 0.101", "Si -1.791 0.414 1.291", "O -1.405 1.902 0.826", "Si -0.469 3.027 0.060", "O -0.973 -0.075 2.583", "Si 0.412 -0.162 3.480", "O -1.540 0.104 -2.360", "F -3.337 0.456 1.721", "Cl 1.480 0.149 -3.141", "O 0.702 -2.790 -2.416", "O 0.569 -2.141 0.047", "O 2.239 -0.225 -0.136", "H -1.625 -0.357 -0.868", "H 0.951 2.611 0.125", "H -0.656 4.319 0.756", "H -0.903 3.137 -1.351", "H 0.866 -1.570 3.508", "H 1.450 0.696 2.861", "H 0.109 0.306 4.851", "H -1.915 0.989 -2.490", "H 2.053 0.023 -1.076", "H -0.317 -1.666 0.120", "H 1.411 -3.418 -2.630", "H 1.996 0.555 0.389", "H 1.271 -1.379 0.069", "H 0.615 -2.498 -0.923", "H 1.002 -1.918 -2.778", "H -0.589 0.184 -2.620"], "saddle 3": ["O 0.598 1.172 0.133", "Si 0.703 -0.456 0.487", "O 2.225 -0.486 1.166", "Si 2.887 -0.975 2.589", "O -0.179 -1.021 1.735", "Si -1.672 -1.614 2.111", "O 0.927 -1.454 -0.818", "F -1.240 -0.370 -0.473", "Cl -2.403 3.212 -2.632", "O -2.753 1.413 -0.258", "O 0.251 1.910 -2.348", "O 0.265 -0.434 -3.289", "H 1.339 1.685 0.497", "H 2.641 -2.420 2.820", "H 2.329 -0.203 3.727", "H 4.347 -0.737 2.507", "H -2.061 -2.705 1.188", "H -2.692 -0.540 2.092", "H -1.568 -2.155 3.487", "H 1.811 -1.853 -0.847", "H -0.653 2.354 -2.477", "H 0.497 -0.913 -2.455", "H -2.555 1.921 0.548", "H -1.982 0.549 -0.359", "H 0.354 1.694 -1.363", "H 0.245 0.980 -2.827", "H 0.997 -0.604 -3.903", "H -2.658 2.049 -1.036"], "intermediate 2": ["O 0.129 -0.354 -1.599", "Si 1.112 -0.205 -0.216", "O 1.948 1.206 0.055", "Si 3.416 1.831 -0.350", "O -0.281 0.432 0.650", "Si -0.451 1.979 1.219", "O 1.239 -1.487 0.861", "F 2.425 -0.845 -1.147", "Cl -4.044 -1.329 -1.252", "O -0.808 -3.109 1.612", "O -2.256 -1.089 1.147", "O -2.047 0.702 -2.026", "H -1.081 0.245 -1.847", "H 3.487 3.184 0.252", "H 4.519 1.001 0.191", "H 3.563 1.947 -1.821", "H -0.323 2.991 0.145", "H -1.832 2.046 1.762", "H 0.496 2.284 2.317", "H 1.978 -2.078 0.649", "H -2.124 0.914 -2.974", "H -2.853 -1.209 0.342", "H -0.751 -3.336 2.554", "H 0.561 -0.714 -2.389", "H -1.481 -0.446 0.899", "H -1.784 -1.986 1.362", "H 0.012 -2.589 1.409", "H -2.770 0.014 -1.805"], "saddle 4": ["O 0.663 -1.040 -0.607", "Si 0.626 0.678 -0.887", "O 1.718 1.637 -0.091", "Si 3.257 2.175 -0.326", "O -0.510 0.789 0.439", "Si -0.310 1.552 1.895", "O -0.505 1.297 -1.935", "F 1.734 0.381 -2.170", "Cl -2.694 -2.467 2.215", "O -2.194 -1.811 -2.099", "O -2.691 -0.461 0.027", "O 0.225 -2.274 1.417", "H 0.412 -1.606 0.388", "H 3.596 3.031 0.835", "H 4.211 1.042 -0.393", "H 3.357 2.977 -1.569", "H -0.133 3.015 1.737", "H -1.562 1.303 2.652", "H 0.828 0.988 2.659", "H -0.217 1.317 -2.859", "H 0.705 -1.872 2.162", "H -2.541 -1.009 -0.830", "H -1.255 -2.054 -2.023", "H 1.264 -1.559 -1.167", "H -1.824 0.080 0.190", "H -2.753 -1.133 0.788", "H -2.671 -2.656 -2.141", "H -0.739 -2.319 1.693"], "intermediate 3": ["O 0.786 -0.021 0.794", "Si -0.347 -1.051 -0.294", "O 0.856 -2.173 -0.330", "Si 1.108 -3.624 -1.073", "O -1.428 -0.988 0.946", "Si -2.967 -1.519 1.209", "O -0.320 0.208 -1.407", "F -1.383 -1.974 -1.290", "Cl 3.558 0.740 -0.209", "O 0.467 3.922 -0.076", "O 1.353 2.142 -1.638", "O -0.279 2.155 1.892", "H 0.399 0.801 1.214", "H 0.108 -4.625 -0.630", "H 2.463 -4.079 -0.683", "H 1.044 -3.482 -2.548", "H -3.034 -2.999 1.145", "H -3.351 -1.069 2.567", "H -3.904 -0.939 0.217", "H -0.835 0.044 -2.213", "H 0.653 1.398 -1.583", "H 1.714 0.185 0.484", "H 0.188 3.390 0.710", "H 1.152 4.529 0.246", "H 2.183 1.746 -1.208", "H 1.022 2.909 -1.013", "H -1.242 2.056 1.974", "H 0.037 2.319 2.796"]}, "run_times": ["search by a learned potential (OrbMol-v2) plus a model of solvation (28 atoms): 934 s on 32 vCPUs (AMD EPYC).", "convergence of saddles, with the descents to their ends, by B3LYP-D4 in C-PCM water, in PySCF, 5 runs (28 atoms): 464 to 950 s each on 16 vCPUs (AMD EPYC).", "relaxation of the lowest candidates by B3LYP-D4 in C-PCM water, in PySCF, 6 runs (28 atoms): 482 to 1,266 s each on 16 vCPUs (AMD EPYC).", "vibrations by B3LYP-D4 in C-PCM water, in PySCF, 9 runs (28 atoms): 542 to 1,394 s each on 32 vCPUs (AMD EPYC, Intel Xeon).", "def2-TZVPD single points in PySCF, in four functionals in SMD water, and in ωB97M-V also in C-PCM and a vacuum, 10 runs (28 atoms): 506 to 852 s each on 8 vCPUs (AMD EPYC, Intel Xeon).", "search by a learned potential (OrbMol-v2) plus a model of solvation, 3 runs (13 to 15 atoms): 109 to 255 s each on 16 vCPUs (AMD EPYC, Intel Xeon).", "relaxation of the lowest candidates by B3LYP-D4 in C-PCM water, in PySCF, 5 runs (2 to 15 atoms): 12 to 327 s each on 4 vCPUs (AMD EPYC, Intel Xeon).", "vibrations by B3LYP-D4 in C-PCM water, in PySCF, 2 runs (14 to 15 atoms): 130 to 145 s each on 16 vCPUs (AMD EPYC).", "vibrations by B3LYP-D4 in C-PCM water, in PySCF, 3 runs (2 to 13 atoms): 7 to 166 s each on 4 vCPUs (AMD EPYC).", "search by a learned potential (OrbMol-v2) plus a model of solvation, 2 runs (2 to 3 atoms): 10 to 11 s each on 4 vCPUs (AMD EPYC).", "def2-TZVPD single points in PySCF, in four functionals in SMD water, and in ωB97M-V also in C-PCM and a vacuum, 5 runs (2 to 15 atoms): 11 to 255 s each on 4 vCPUs (AMD EPYC)."]}